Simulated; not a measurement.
{"formula": "La3P2Te", "space_group": "P-3m1", "property": "electric field gradients and quadrupole couplings", "method": {"name": "r²SCAN+rVV10", "program": "dft", "known_error": "In our tests on 74 crystals, 83 quadrupole couplings of various elements lay typically 10% from the measured ones, and within 25% four times in five, though small ones can be far off."}, "notes": ["The gradients are for atoms at rest. Vzz is the tensor's principal value of largest size. A coupling is the size of eQVzz/h, for the isotope's tabulated quadrupole moment Q (Stone, IAEA, INDC(NDS)-0833, 2021). A site's number counts its element's sites in the structure's order.", "Spin–orbit coupling is left out, which can move the gradients at and beside Te. In our tests it moved some heavy elements' by next to nothing, and Bi's in Bi₂Se₃ by over half."], "caution": "Some of these results are doubtful; see the notes after them.", "structure": {"cell": {"a": 4.333, "c": 10.893}, "sites": [["La", "1a", 0, 0, 0], ["La", "2d", "1/3", "2/3", 0.3038], ["P", "2d", "1/3", "2/3", 0.8395], ["Te", "1b", 0, 0, 0.5]], "relaxed_in": "r²SCAN+rVV10", "starting_structure": "a calculated one from the Open Quantum Materials Database"}, "values": {"sites": {"La1": {"Vzz_1e21_V_per_m2": -0.08, "asymmetry": 0.0, "Vzz_axis": "along c", "isotope": "139La", "quadrupole_coupling_size_MHz": 0.395, "highest_NQR_line_MHz": 0.085}, "La2": {"Vzz_1e21_V_per_m2": 1.18, "asymmetry": 0.0, "Vzz_axis": "along c", "isotope": "139La", "quadrupole_coupling_size_MHz": 5.87, "highest_NQR_line_MHz": 1.26}, "P": {"Vzz_1e21_V_per_m2": 0.55, "asymmetry": 0.0}, "Te": {"Vzz_1e21_V_per_m2": 1.36, "asymmetry": 0.0}}}, "ground_state": {"method": "r²SCAN+rVV10", "program": "dft", "energy_above_hull_meV_per_atom": 0, "magnetic_order": "none"}, "notes_on_the_results": {"notes": ["At La1, a coarser mesh of k-points changes the gradient by 8%.", "At P and Te, a coarser mesh of k-points may change the gradient by up to a quarter, or by 0.04 × 10²¹ V/m² where it is small."]}, "run_times": {"this_property": ["r²SCAN+rVV10 single point with electric field gradients, 2 runs (6 atoms): 7 s (1,125 k-points) and 13 s (2,888 k-points) on 16 vCPUs (AMD EPYC)."]}}